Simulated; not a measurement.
{"material": "amorphous Si₅₀B₄₅Li₅ oxide", "nominal_atomic_percent": {"B": 16.67, "Li": 1.85, "O": 62.96, "Si": 18.52}, "how_its_cells_were_made": "The learned potential PET-MAD-S 1.6 cooled 6 melts of about 98 atoms (starting temperature 4300 to 4500 K) at 120 K/ps, with its pressure corrected to DFT's, to 45% of their starting temperature, and then to 300 K in a few ps. VASP, in r²SCAN+rVV10 without spin, then relaxed each glass's atoms and volume at 0 K. Springs kept the hot anions from pairing. So fast a quench leaves more disorder than a real glass has, and the composition may really crystallise or unmix.", "cell": "Number 2 of 6. One cell's values scatter about the glass's.", "atoms_in_the_cell": {"B": 16, "Li": 2, "O": 61, "Si": 18}, "structure": {"method": "A learned potential's quench, last relaxed in r²SCAN+rVV10 by our DFT code.", "cubic_cell_side_angstrom": 10.858, "positions_angstrom": {"B": [[1.48, 10.32, 7.68], [2.36, 8.81, 9.4], [0.4, 1.57, 3.96], [4.85, 6.6, 0.22], [3.88, 6.67, 2.46], [7.26, 9.75, 3.31], [2.34, 0.24, 3.24], [8.75, 6.74, 0.74], [3.41, 4.37, 2.36], [4.79, 0.34, 0.57], [6.87, 5.19, 0.36], [5.94, 7.79, 9.05], [8.61, 4.79, 7.41], [10.12, 6.16, 2.76], [1.28, 6.8, 8.69], [6.61, 9.87, 10.23]], "Li": [[9.29, 8.89, 2.27], [7.33, 6.85, 2.91]], "O": [[0.83, 0.34, 0.42], [5.54, 5.43, 0.37], [5.39, 10.23, 10.69], [7.43, 7.04, 5.57], [0.81, 2.7, 3.32], [2.41, 7.54, 8.87], [1.19, 0.46, 3.97], [1.97, 7.73, 5.41], [3.96, 7.04, 1.14], [2.29, 10.1, 2.29], [7.62, 1.53, 5.47], [7.45, 4.21, 10.49], [2.26, 9.02, 10.73], [7.18, 1.8, 9.4], [8.99, 5.82, 8.22], [5.71, 2.3, 3.83], [10.25, 7.0, 5.77], [6.04, 10.1, 3.89], [9.08, 0.2, 8.35], [5.42, 1.05, 1.54], [2.45, 9.88, 8.54], [1.2, 1.98, 9.27], [10.03, 1.52, 4.56], [5.51, 3.81, 8.77], [5.59, 3.18, 6.3], [8.65, 7.26, 10.34], [0.61, 3.0, 0.74], [3.46, 1.0, 3.43], [4.72, 7.12, 5.64], [3.55, 4.68, 7.03], [6.13, 9.19, 6.35], [1.35, 3.23, 6.98], [0.12, 7.25, 9.25], [0.33, 9.61, 7.54], [8.35, 10.63, 3.52], [5.16, 0.73, 5.9], [9.74, 7.06, 1.61], [7.46, 8.65, 2.6], [4.18, 5.39, 2.85], [3.79, 9.51, 5.16], [2.1, 4.64, 2.14], [9.62, 1.63, 10.43], [1.28, 5.64, 8.0], [3.57, 2.26, 7.98], [9.14, 10.22, 5.92], [10.35, 4.83, 2.28], [8.93, 6.14, 3.69], [8.75, 4.86, 6.06], [3.45, 0.54, 0.35], [6.67, 8.91, 9.26], [8.05, 3.68, 7.95], [1.43, 5.26, 5.4], [3.57, 7.64, 3.34], [6.1, 7.06, 7.9], [1.63, 0.66, 7.06], [7.68, 5.97, 1.18], [0.41, 6.77, 3.41], [7.79, 10.49, 10.6], [8.98, 8.43, 7.95], [3.95, 3.16, 2.07], [5.05, 7.39, 10.0]], "Si": [[9.41, 7.2, 8.91], [6.07, 1.96, 5.37], [1.93, 4.73, 6.84], [0.36, 1.76, 10.63], [4.63, 1.86, 2.72], [5.28, 10.11, 5.31], [9.58, 9.84, 7.42], [1.96, 2.02, 7.85], [8.78, 0.56, 4.88], [4.54, 3.48, 7.51], [8.85, 6.29, 5.29], [7.02, 3.39, 9.15], [8.44, 0.82, 9.69], [0.79, 6.71, 4.96], [0.71, 3.81, 2.14], [3.5, 7.94, 4.92], [2.22, 10.41, 0.71], [6.12, 7.57, 6.37]]}}, "density": {"method": "The volume that VASP's r²SCAN+rVV10 gave after the learned potential's quench.", "known_error": "It was 4% from the measured density (root mean square) in 45 oxide glasses and dense films.", "g_per_cm3": 2.16}, "thermal_conductivity": {"method": "Calculated by the harmonic theory of Allen and Feldman, in r²SCAN+rVV10 without spin, by our plane-wave PAW DFT code. That relaxed the cell's atoms again at its volume, to 0.003 eV/Å, and found its force constants by perturbation theory, at 500 eV and Γ. They were interpolated to 4×4×4 wavevectors, with the long-ranged forces of the Born charges. A mode's diffusivity sums its couplings to the others by the heat flux, and we gave that sum's delta function a Gaussian's standard deviation of 1.8 meV, which is four spacings of the lower half of the modes. The modes have Bose–Einstein statistics, and the structure is frozen at every temperature. Anharmonicity, the long free paths of sound waves, any electrons' heat and a film's interfaces are left out.", "known_error": "It usually reads low, and it failed its check on films. For about 55 bulk oxide glasses at room temperature, it gave a median 0.8 of the measured value, and 0.65 to 1.1 for eight in ten. About a quarter of those were measured as diffusivities, which we multiplied by our own heat capacities. For 19 oxide and nitride films the median was 0.8 too, but that range was 0.5 to 1.6, and it predicted the changes between one laboratory's films no better than assuming none. In–Zn and In–Ga–Zn oxides read 0.45 to 0.75, and no oxide of Hf or Zr could be checked. Other temperatures are nearly unchecked, and the cold values can be much lower still, as Si₃N₄'s was at 100 K.", "at_300_k_w_per_m_k": 0.777, "along_x_y_and_z_at_300_k_w_per_m_k": [0.866, 0.743, 0.724], "by_temperature_w_per_m_k": {"100 K": 0.381, "150 K": 0.523, "200 K": 0.631, "250 K": 0.713, "300 K": 0.777, "400 K": 0.871, "500 K": 0.933, "600 K": 0.976}}, "dielectric_response": {"method": "Perturbation theory in r²SCAN+rVV10 by our DFT code, on a shifted 2×2×2 mesh, with the ions' part from the harmonic modes at Γ. One soft mode can dominate that part in a cell.", "known_error": "These weren't themselves checked against measurements. In 356 oxide cells both constants were a median 2% above those of a method in VASP, whose static constant erred by about 25% against measured oxides. That one was 1.6 to 1.8 times too high for five of nine films with much La or Zr, and only 0.4 to 0.6 of the four highest measured constants, those of Nb₂O₅, SrTa₂O₆, LaLuO₃ and a bismuth borate.", "electronic_dielectric_constant": 2.21, "static_dielectric_constant": 3.97, "mean_born_charges_e": {"B": 2.26, "Li": 1.06, "O": -1.58, "Si": 3.24}}, "run_times": ["r²SCAN+rVV10 relaxation, perturbation theory with a field and Allen–Feldman sums in our DFT code (97 atoms): 342 s on 16 vCPUs (AMD EPYC)."]}